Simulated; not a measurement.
{"formula": "AgPuF6", "space_group": "R-3", "property": "relaxed structure and formation energy", "method": {"name": "r²SCAN+U (U = 1 eV on Pu)", "program": "dft", "known_error": "On 18 oxides and halides of Np and Pu in our tests, each left out of the fit of its elements' energies, it missed measured formation enthalpies by 0.04 eV per atom on average, but, partly against estimated enthalpies, it put some halides 0.05 to 0.27 too low."}, "notes": ["DFT took every step of the relaxation. No distortion of lower symmetry was looked for, except any that an order of spins or orbitals brings, so the crystal may be unstable against one.", "The values with spin–orbit coupling rest on a further run, with no atom moved and the spins started along c. All the others leave it out.", "The hull is built from a list of measured and predicted phases of these elements, in the same method. Most of those were relaxed by a learned potential and then loosely by DFT, which in a few left the potential's cell as it was.", "The energies of the metals with a U, and of O₂, F₂ and Cl₂, each have a shift that is fitted to measured formation enthalpies.", "The density takes Pu's mass number as 244.", "The formation energy is relative to fcc Ag, Pu's fitted energy and F₂'s fitted energy.", "The moments on plutonium are the spins alone, without the orbital moment, which opposes the spin and is usually as large or larger. The real moments on plutonium, and their order, may be quite different, or they may vanish.", "Plutonium has no stable isotope, so this crystal is radioactive.", "The formation energy isn't corrected for spin–orbit coupling.", "In our tests on NpO₂ and PuO₂, the gap in r²SCAN+U was 0.9 to 1.4 eV too narrow (against the measured gaps in McCleskey et al., J. Appl. Phys. 113, 013515, 2013).", "r²SCAN+U can choose the wrong magnetic order, or give one to a crystal that really has none."], "caution": "Some of these results are doubtful; see the notes after them.", "structure": {"cell": {"a": 5.6, "c": 16.282}, "sites": [["Ag", "3a", 0, 0, 0], ["Pu", "3b", 0, 0, 0.5], ["F", "18f", 0.0144, 0.3872, 0.2418]], "relaxed_in": "r²SCAN+U (U = 1 eV on Pu)", "before_relaxation": {"source": "a calculated one from the Alexandria database", "space_group": "R-3", "cell": {"a": 5.655, "c": 16.318}, "sites": [["Ag", "3a", 0, 0, 0], ["Pu", "3b", 0, 0, 0.5], ["F", "18f", 0.0187, 0.3859, 0.242]]}}, "values": {"formation_energy_eV_per_atom": -2.838, "energy_above_hull_meV_per_atom": 97, "band_gap_eV": 0.84, "gap_is_direct": true, "least_direct_gap_eV": 0.84, "density_g_per_cm3": 5.25, "volume_Å3_per_atom": 18.43, "magnetic_order": "ferromagnetic", "kind_of_order_is_decided_in_this_method": false, "net_moment_μB_per_formula_unit": 3.0, "band_gap_with_spin_orbit_eV": 0.81, "dimensions_of_bonding": 3, "is_polar": false, "nearest_neighbours_Å": {"Pu–F": 2.08, "Ag–F": 2.35}, "neighbours": {"Ag": "6 F at 2.35 Å [AgF₆ octahedron, angles 84 to 96°]", "Pu": "6 F at 2.08 Å [PuF₆ octahedron]", "F": "1 Pu at 2.08 Å and 1 Ag at 2.35 Å"}, "lowest_mixture_of_other_formulas": [{"formula": "PuF4", "space_group": "C2/c", "share_of_atoms": 0.625, "formation_energy_eV_per_atom": -3.89, "structure_is_from": "the Materials Project"}, {"formula": "AgF2", "space_group": "Pbca", "share_of_atoms": 0.375, "formation_energy_eV_per_atom": -1.342, "structure_is_from": "the Materials Project"}], "energy_above_that_mixture_meV_per_atom": 97, "lower_form_from_a_second_start": {"space_group": "Fm-3m", "cell": {"a": 8.825}, "sites": [["Ag", "4a", 0, 0, 0], ["Pu", "4b", 0.5, 0.5, 0.5], ["F", "24e", 0.2637, 0, 0]]}}, "notes_on_the_results": {"notes": ["Another state ties with parallel spins, which are shown by convention.", "A second start reached a lower form with another magnetic state, so the kind of order isn't decided.", "The lowest orders that were compared lie within 1 meV per magnetic atom of each other, so in this method the crystal would order only below about 10 K, if at all, unless other pairs of spins couple more strongly.", "Through its 6 F, Ag shares corners with 6 Pu. Through its 6 F, Pu shares corners with 6 Ag.", "Started from a learned potential's guess instead, DFT relaxes the crystal into another form, with space group Fm-3m and 21.48 Å³ per atom, which is 3 meV per atom lower. That form is antiferromagnetic, with moments of up to 2.88 μB within atomic spheres.", "Neighbours in that form: Ag has 6 F at 2.33 Å [AgF₆ octahedron]. Pu has 6 F at 2.09 Å [PuF₆ octahedron]. F has 1 Pu at 2.09 Å and 1 Ag at 2.33 Å.", "The other values and the later notes are of the crystal, and not of that form.", "Another structure of this formula, one built by analogy with a form of AgUF₆, in space group P4_2/mcm, lies 9 meV per atom below the crystal. That structure has a formation energy of −2.847 eV per atom and 15.3 Å³ per atom, and is listed with 16 atoms in its primitive cell. On its own mesh of k-points, that structure's gap is 0.9 eV in r²SCAN+U (a full calculation may find another magnetic order, and a gap that differs by about 1 eV).", "The magnetic order is undecided, since the lowest states are too close to rank with confidence.", "The gap depends on the order: in r²SCAN+U and on the same k-points, another state, with opposed spins and no net moment, has a gap that is 0.08 eV wider.", "Occupations of the f shells' natural orbitals, out of 1 for each spin, with U = 1 eV on Pu: Pu, majority 0.98 × 3, 0.31, 0.29 × 2, 0.00 and minority 0.17 × 3, 0.06 × 3, 0.00. These 5f orbitals are found without spin–orbit coupling, which would mix them, so the real states are combinations of them.", "The electrons with a U may settle in several states, and this is the lowest that a search found in this cell.", "The band gap is direct, at the zone-boundary point k = (0, 0.5, 1). Both edges of the gap belong to the majority spin. The conduction bands are as low at the zone-boundary point k = (0, 0, 1.5), to within 0.01 eV. Here k is in the reciprocal axes of the conventional cell."]}, "run_times": {"relaxation_and_ground_state": ["The learned potential PET-OMat, first guess at the structure, which DFT may not use (8 atoms): 9 s on 4 vCPUs (AMD EPYC).", "r²SCAN+U single point, 18 runs: from 11 s (8 atoms, 4×4×4 k-mesh, light settings) to 69 s (16 atoms, 18 k-points, spin-polarised, light settings) on 4 vCPUs (Intel Xeon), summing to 10 min.", "r²SCAN+U single point, 10 runs (spin-polarised): from 10 s (8 atoms, 400 k-points) to 38 s (16 atoms, 196 k-points) on 16 vCPUs, summing to 4.3 min.", "r²SCAN+U search for the lowest filling of the orbitals, 4 runs (spin-polarised, light settings): from 14 s to 1.8 min (both of those: 8 atoms, 16 k-points) on 4 vCPUs (Intel Xeon), summing to 4.5 min.", "r²SCAN+U relaxation, 2 runs (8 atoms, 4×4×4 k-mesh, spin-polarised): 62 s (4 steps) and 5.1 min (18 steps) on 4 vCPUs (Intel Xeon).", "r²SCAN+U relaxation, 5 runs (spin-polarised): from 11 s (8 atoms, 5×5×5 k-mesh, 2 steps) to 6.4 min (16 atoms, 32 k-points, 19 steps) on 16 vCPUs, summing to 9.9 min.", "r²SCAN+U single point with band energies, 2 runs (8 atoms, 392 k-points, spin-polarised): 13 s (bands at 28 k-points) and 36 s (bands at 140 k-points) on 16 vCPUs.", "r²SCAN+U single point with band energies (8 atoms, 98 k-points, bands at 14 k-points, spin-polarised): 40 s on 4 vCPUs (Intel Xeon).", "r²SCAN+U+SOC single point with band energies (8 atoms, 98 k-points, bands at 14 k-points): 30 s on 16 vCPUs (Intel Xeon).", "Together these used 5.6 vCPU-hours."]}}